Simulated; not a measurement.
{"material": "amorphous SrTiO₃ on GaN", "family": "amorphous insulators on GaN and silicon carbide", "design": {"channel": "GaN", "host": "Ti", "guest": "Sr", "share": 0.5, "nitrogen": 0}, "what": "one periodic stack of amorphous SrTiO₃ and GaN(0001), with two interfaces", "formula": "Ga120Sr22Ti22H18N120O75", "method": "Quenched from the melt with the learned potential PET-MAD, and partly relaxed in r²SCAN with the channel's inner planes held. The barriers use this stack's line-up, HSE06 edges for the channel, and dielectric-dependent PBE0 edges for the vibrating glass. The channel is two mirrored halves, whose backs are capped with hydrogen and face each other across a gap.", "check_against_measurements": {"summary": "Barriers for holes were compared with 18 photoemission values from three groups, mostly of simple oxides on GaN. A change of insulator within one group's values was 0.63 eV off, against 1.03 eV for predicting no change, but among the metal oxides alone it was hardly better than predicting no change. Barriers for electrons failed the same check (1.6 eV off, no better than no change), and oxynitrides, the interface's own dipole and the other properties are unchecked.", "properties": {"barrier for holes": {"bar": "missed, with an error in a change of 0.63 eV, where 0.5 was allowed and predicting no change gives 1.03", "least_change_taken_as_resolved": "0.65 eV"}}, "failed": {"barrier for electrons": "an error in a change of 1.63 eV, against a bar of 0.50 and 1.60 for predicting no change"}}, "known_limit": "Against 12 measured cases on GaN and SiC, ten of this method's conduction edges were within about 0.8 eV, as often high as low. MgO's was about 3 eV too low, and that of an oxide of Al and Ti 1.5 eV too high. So a change in the barrier for electrons between insulators was no better than predicting none.", "caveats": ["By our own rule, a cell is partly crystallised if its cations' strongest Bragg peak is over half a perfect crystal's. Glassy ones have 0.15 to 0.4 of it, and some lie between.", "The hybrid's gaps of these glasses can miss those of real films by about 2 eV either way. Silica's is 9.9 eV against a measured 8.9 (Afanas'ev and Stesmans, 2000), and MgO's barriers on GaN are 2.3 eV for holes and 0.1 for electrons, against a measured 1.2 and 2.8 (Supardan and colleagues, 2019)."], "against_photoemission": "This very pair wasn't compared. In the check's TiO₂ on GaN, the insulator's conduction edge over the channel's valence edge is 0.53 eV above one group's measured value, and the barrier for holes is 0.34 eV above one group's measured value. This design may miss by another amount.", "quench_ps": 13.8, "partly_crystallised": false, "strongest_bragg_peak_of_the_cations": 0.22, "barriers_ev": {"electrons": 2.056, "holes": 0.536}, "r2scan_gap_at_one_k_point_ev": 1.281, "largest_force_left_ev_angstrom": 0.199, "structure_from_learned_potential": {"lattice_angstrom": [[9.567, 5.524, 0.0], [-9.567, 5.524, 0.0], [0.0, 0.0, 49.182]], "sites_fractional": [["Ga", 0.004, 0.4998, 0.5707], ["Ga", 0.1689, 0.8375, 0.5701], ["Ga", 0.0041, 0.0049, 0.5698], ["Ga", 0.1699, 0.3368, 0.5711], ["Ga", 0.3357, 0.6685, 0.57], ["Ga", 0.3294, 0.1665, 0.5728], ["Ga", 0.5092, 0.499, 0.5724], ["Ga", 0.6695, 0.8341, 0.5705], ["Ga", 0.4998, 0.0024, 0.5736], ["Ga", 0.6637, 0.3299, 0.5626], ["Ga", 0.8353, 0.6698, 0.5705], ["Ga", 0.8378, 0.1694, 0.568], ["N", 0.167, 0.6676, 0.5573], ["N", 0.3357, 0.004, 0.5582], ["N", 0.1681, 0.1702, 0.5572], ["N", 0.3407, 0.5021, 0.5586], ["N", 0.5034, 0.8372, 0.5585], ["N", 0.4962, 0.3286, 0.5569], ["N", 0.67, 0.6687, 0.5571], ["N", 0.8345, 0.0006, 0.557], ["N", 0.6672, 0.1648, 0.5566], ["N", 0.8344, 0.5001, 0.5587], ["N", 0.0019, 0.8353, 0.5572], ["N", 0.0042, 0.3376, 0.5565], ["Ga", 0.1671, 0.6672, 0.5177], ["Ga", 0.3342, 0.0012, 0.5185], ["Ga", 0.167, 0.1672, 0.5179], ["Ga", 0.3344, 0.5001, 0.5185], ["Ga", 0.5007, 0.8342, 0.5184], ["Ga", 0.4966, 0.3325, 0.517], ["Ga", 0.6666, 0.6669, 0.5178], ["Ga", 0.8335, 0.9991, 0.5174], ["Ga", 0.666, 0.1638, 0.5167], ["Ga", 0.8356, 0.5021, 0.5171], ["Ga", 0.0007, 0.8341, 0.5176], ["Ga", 0.0015, 0.3343, 0.5173], ["N", 0.0, 0.5, 0.5047], ["N", 0.1667, 0.8333, 0.5047], ["N", 0.0, 0.0, 0.5047], ["N", 0.1667, 0.3333, 0.5047], ["N", 0.3333, 0.6667, 0.5047], ["N", 0.3333, 0.1667, 0.5047], ["N", 0.5, 0.5, 0.5047], ["N", 0.6667, 0.8333, 0.5047], ["N", 0.5, 0.0, 0.5047], ["N", 0.6667, 0.3333, 0.5047], ["N", 0.8333, 0.6667, 0.5047], ["N", 0.8333, 0.1667, 0.5047], ["Ga", 0.0, 0.5, 0.4649], ["Ga", 0.1667, 0.8333, 0.4649], ["Ga", 0.0, 0.0, 0.4649], ["Ga", 0.1667, 0.3333, 0.4649], ["Ga", 0.3333, 0.6667, 0.4649], ["Ga", 0.3333, 0.1667, 0.4649], ["Ga", 0.5, 0.5, 0.4649], ["Ga", 0.6667, 0.8333, 0.4649], ["Ga", 0.5, 0.0, 0.4649], ["Ga", 0.6667, 0.3333, 0.4649], ["Ga", 0.8333, 0.6667, 0.4649], ["Ga", 0.8333, 0.1667, 0.4649], ["N", 0.1667, 0.6667, 0.4519], ["N", 0.3333, 1.0, 0.4519], ["N", 0.1667, 0.1667, 0.4519], ["N", 0.3333, 0.5, 0.4519], ["N", 0.5, 0.8333, 0.4519], ["N", 0.5, 0.3333, 0.4519], ["N", 0.6667, 0.6667, 0.4519], ["N", 0.8333, 1.0, 0.4519], ["N", 0.6667, 0.1667, 0.4519], ["N", 0.8333, 0.5, 0.4519], ["N", 0.0, 0.8333, 0.4519], ["N", 1.0, 0.3333, 0.4519], ["Ga", 0.1667, 0.6667, 0.4121], ["Ga", 0.3333, 1.0, 0.4121], ["Ga", 0.1667, 0.1667, 0.4121], ["Ga", 0.3333, 0.5, 0.4121], ["Ga", 0.5, 0.8333, 0.4121], ["Ga", 0.5, 0.3333, 0.4121], ["Ga", 0.6667, 0.6667, 0.4121], ["Ga", 0.8333, 1.0, 0.4121], ["Ga", 0.6667, 0.1667, 0.4121], ["Ga", 0.8333, 0.5, 0.4121], ["Ga", 0.0, 0.8333, 0.4121], ["Ga", 1.0, 0.3333, 0.4121], ["N", 0.0, 0.5, 0.399], ["N", 0.1667, 0.8333, 0.399], ["N", 0.0, 0.0, 0.399], ["N", 0.1667, 0.3333, 0.399], ["N", 0.3333, 0.6667, 0.399], ["N", 0.3333, 0.1667, 0.399], ["N", 0.5, 0.5, 0.399], ["N", 0.6667, 0.8333, 0.399], ["N", 0.5, 0.0, 0.399], ["N", 0.6667, 0.3333, 0.399], ["N", 0.8333, 0.6667, 0.399], ["N", 0.8333, 0.1667, 0.399], ["Ga", 0.0, 0.5, 0.3593], ["Ga", 0.1667, 0.8333, 0.3593], ["Ga", 0.0, 0.0, 0.3593], ["Ga", 0.1667, 0.3333, 0.3593], ["Ga", 0.3333, 0.6667, 0.3593], ["Ga", 0.3333, 0.1667, 0.3593], ["Ga", 0.5, 0.5, 0.3593], ["Ga", 0.6667, 0.8333, 0.3593], ["Ga", 0.5, 0.0, 0.3593], ["Ga", 0.6667, 0.3333, 0.3593], ["Ga", 0.8333, 0.6667, 0.3593], ["Ga", 0.8333, 0.1667, 0.3593], ["N", 0.1667, 0.6667, 0.3462], ["N", 0.3333, 1.0, 0.3462], ["N", 0.1667, 0.1667, 0.3462], ["N", 0.3333, 0.5, 0.3462], ["N", 0.5, 0.8333, 0.3462], ["N", 0.5, 0.3333, 0.3462], ["N", 0.6667, 0.6667, 0.3462], ["N", 0.8333, 1.0, 0.3462], ["N", 0.6667, 0.1667, 0.3462], ["N", 0.8333, 0.5, 0.3462], ["N", 0.0, 0.8333, 0.3462], ["N", 1.0, 0.3333, 0.3462], ["H", 0.3333, 1.0, 0.3255], ["H", 0.1667, 0.1667, 0.3255], ["H", 0.3333, 0.5, 0.3255], ["H", 0.5, 0.8333, 0.3255], ["H", 0.6667, 0.6667, 0.3255], ["H", 0.6667, 0.1667, 0.3255], ["H", 0.8333, 0.5, 0.3255], ["H", 0.0, 0.8333, 0.3255], ["H", 1.0, 0.3333, 0.3255], ["Ga", 0.0018, 0.5024, 0.9993], ["Ga", 0.1646, 0.8362, 0.0023], ["Ga", 1.0, 0.9989, 0.0011], ["Ga", 0.1731, 0.3349, 0.9989], ["Ga", 0.3381, 0.6746, 0.9993], ["Ga", 0.3541, 0.172, 0.0016], ["Ga", 0.4996, 0.5061, 0.9999], ["Ga", 0.6705, 0.8359, 0.9999], ["Ga", 0.5029, 0.0196, 0.0011], ["Ga", 0.6528, 0.3197, 0.0024], ["Ga", 0.8254, 0.6614, 0.9967], ["Ga", 0.8381, 0.1678, 0.0018], ["N", 0.1675, 0.6689, 0.0131], ["N", 0.3304, 0.9981, 0.0151], ["N", 0.1759, 0.1663, 0.0114], ["N", 0.3333, 0.5064, 0.0128], ["N", 0.5049, 0.8455, 0.0111], ["N", 0.5023, 0.345, 0.0152], ["N", 0.6665, 0.6688, 0.0129], ["N", 0.8359, 0.0012, 0.0143], ["N", 0.6756, 0.1689, 0.0152], ["N", 0.8278, 0.4941, 0.0106], ["N", 0.9925, 0.827, 0.0125], ["N", 0.0059, 0.3366, 0.0121], ["Ga", 0.1672, 0.6666, 0.0528], ["Ga", 0.333, 0.9996, 0.0541], ["Ga", 0.1681, 0.1669, 0.0522], ["Ga", 0.3335, 0.5009, 0.0525], ["Ga", 0.5009, 0.8349, 0.0521], ["Ga", 0.5002, 0.3354, 0.054], ["Ga", 0.667, 0.6667, 0.0524], ["Ga", 0.8331, 0.9996, 0.0533], ["Ga", 0.6679, 0.1666, 0.0541], ["Ga", 0.833, 0.5, 0.0518], ["Ga", 0.998, 0.8317, 0.0525], ["Ga", 0.0013, 0.3343, 0.0524], ["N", 0.0, 0.5, 0.0658], ["N", 0.1667, 0.8333, 0.0658], ["N", 0.0, 0.0, 0.0658], ["N", 0.1667, 0.3333, 0.0658], ["N", 0.3333, 0.6667, 0.0658], ["N", 0.3333, 0.1667, 0.0658], ["N", 0.5, 0.5, 0.0658], ["N", 0.6667, 0.8333, 0.0658], ["N", 0.5, 0.0, 0.0658], ["N", 0.6667, 0.3333, 0.0658], ["N", 0.8333, 0.6667, 0.0658], ["N", 0.8333, 0.1667, 0.0658], ["Ga", 0.0, 0.5, 0.1056], ["Ga", 0.1667, 0.8333, 0.1056], ["Ga", 0.0, 0.0, 0.1056], ["Ga", 0.1667, 0.3333, 0.1056], ["Ga", 0.3333, 0.6667, 0.1056], ["Ga", 0.3333, 0.1667, 0.1056], ["Ga", 0.5, 0.5, 0.1056], ["Ga", 0.6667, 0.8333, 0.1056], ["Ga", 0.5, 0.0, 0.1056], ["Ga", 0.6667, 0.3333, 0.1056], ["Ga", 0.8333, 0.6667, 0.1056], ["Ga", 0.8333, 0.1667, 0.1056], ["N", 0.1667, 0.6667, 0.1186], ["N", 0.3333, 1.0, 0.1186], ["N", 0.1667, 0.1667, 0.1186], ["N", 0.3333, 0.5, 0.1186], ["N", 0.5, 0.8333, 0.1186], ["N", 0.5, 0.3333, 0.1186], ["N", 0.6667, 0.6667, 0.1186], ["N", 0.8333, 1.0, 0.1186], ["N", 0.6667, 0.1667, 0.1186], ["N", 0.8333, 0.5, 0.1186], ["N", 0.0, 0.8333, 0.1186], ["N", 1.0, 0.3333, 0.1186], ["Ga", 0.1667, 0.6667, 0.1584], ["Ga", 0.3333, 1.0, 0.1584], ["Ga", 0.1667, 0.1667, 0.1584], ["Ga", 0.3333, 0.5, 0.1584], ["Ga", 0.5, 0.8333, 0.1584], ["Ga", 0.5, 0.3333, 0.1584], ["Ga", 0.6667, 0.6667, 0.1584], ["Ga", 0.8333, 1.0, 0.1584], ["Ga", 0.6667, 0.1667, 0.1584], ["Ga", 0.8333, 0.5, 0.1584], ["Ga", 0.0, 0.8333, 0.1584], ["Ga", 1.0, 0.3333, 0.1584], ["N", 0.0, 0.5, 0.1714], ["N", 0.1667, 0.8333, 0.1714], ["N", 0.0, 0.0, 0.1714], ["N", 0.1667, 0.3333, 0.1714], ["N", 0.3333, 0.6667, 0.1714], ["N", 0.3333, 0.1667, 0.1714], ["N", 0.5, 0.5, 0.1714], ["N", 0.6667, 0.8333, 0.1714], ["N", 0.5, 0.0, 0.1714], ["N", 0.6667, 0.3333, 0.1714], ["N", 0.8333, 0.6667, 0.1714], ["N", 0.8333, 0.1667, 0.1714], ["Ga", 0.0, 0.5, 0.2112], ["Ga", 0.1667, 0.8333, 0.2112], ["Ga", 0.0, 0.0, 0.2112], ["Ga", 0.1667, 0.3333, 0.2112], ["Ga", 0.3333, 0.6667, 0.2112], ["Ga", 0.3333, 0.1667, 0.2112], ["Ga", 0.5, 0.5, 0.2112], ["Ga", 0.6667, 0.8333, 0.2112], ["Ga", 0.5, 0.0, 0.2112], ["Ga", 0.6667, 0.3333, 0.2112], ["Ga", 0.8333, 0.6667, 0.2112], ["Ga", 0.8333, 0.1667, 0.2112], ["N", 0.1667, 0.6667, 0.2242], ["N", 0.3333, 1.0, 0.2242], ["N", 0.1667, 0.1667, 0.2242], ["N", 0.3333, 0.5, 0.2242], ["N", 0.5, 0.8333, 0.2242], ["N", 0.5, 0.3333, 0.2242], ["N", 0.6667, 0.6667, 0.2242], ["N", 0.8333, 1.0, 0.2242], ["N", 0.6667, 0.1667, 0.2242], ["N", 0.8333, 0.5, 0.2242], ["N", 0.0, 0.8333, 0.2242], ["N", 1.0, 0.3333, 0.2242], ["H", 0.3333, 1.0, 0.245], ["H", 0.1667, 0.1667, 0.245], ["H", 0.3333, 0.5, 0.245], ["H", 0.5, 0.8333, 0.245], ["H", 0.6667, 0.6667, 0.245], ["H", 0.6667, 0.1667, 0.245], ["H", 0.8333, 0.5, 0.245], ["H", 0.0, 0.8333, 0.245], ["H", 1.0, 0.3333, 0.245], ["Ti", 0.7971, 0.3141, 0.8832], ["Sr", 0.2908, 0.0851, 0.856], ["O", 0.3247, 0.2181, 0.777], ["O", 0.5248, 0.8061, 0.6831], ["O", 0.7618, 0.0655, 0.708], ["O", 0.9876, 0.4141, 0.8816], ["Ti", 0.3092, 0.045, 0.7903], ["O", 0.9752, 0.9944, 0.964], ["O", 0.6939, 0.8362, 0.9625], ["O", 0.5198, 0.4924, 0.8123], ["O", 0.9331, 0.9903, 0.7398], ["O", 0.717, 0.1571, 0.8594], ["Ti", 0.3694, 0.8506, 0.8337], ["Sr", 0.5885, 0.5132, 0.8602], ["Ti", 0.8379, 0.0155, 0.9467], ["O", 0.6249, 0.9662, 0.8182], ["O", 0.3441, 0.7201, 0.81], ["O", 0.8841, 0.7214, 0.848], ["Sr", 0.0081, 0.6644, 0.8813], ["Sr", 0.1135, 0.7087, 0.7025], ["O", 0.0299, 0.5365, 0.962], ["Sr", 0.6867, 0.0263, 0.6378], ["O", 0.5556, 0.9227, 0.7403], ["Ti", 0.3719, 0.8945, 0.7469], ["O", 0.7631, 0.2676, 0.9178], ["O", 0.3623, 0.3175, 0.8591], ["Sr", 0.352, 0.0224, 0.6436], ["Ti", 0.5526, 0.9589, 0.6993], ["Sr", 0.7794, 0.3161, 0.6967], ["O", 0.8566, 0.6874, 0.6084], ["Ti", 0.864, 0.4978, 0.7559], ["O", 0.8625, 0.5719, 0.6759], ["Sr", 0.1757, 0.5395, 0.7786], ["O", 0.3675, 0.9501, 0.7125], ["O", 0.4811, 0.8726, 0.8661], ["O", 0.6969, 0.3472, 0.7489], ["O", 0.9735, 0.4968, 0.7294], ["O", 0.4638, 0.0764, 0.766], ["O", 0.8669, 0.0051, 0.86], ["Ti", 0.8439, 0.7846, 0.7387], ["O", 0.7037, 0.6427, 0.7171], ["O", 0.8225, 0.123, 0.7699], ["O", 0.7373, 0.8969, 0.9152], ["O", 0.9963, 0.9977, 0.6077], ["Sr", 0.4729, 0.6182, 0.6341], ["O", 0.414, 0.0325, 0.8195], ["O", 0.202, 0.7188, 0.6565], ["O", 0.6048, 0.5991, 0.9136], ["O", 0.34, 0.6999, 0.9616], ["O", 0.3305, 0.3723, 0.6515], ["Sr", 0.9935, 0.0494, 0.6894], ["Sr", 0.4743, 0.6436, 0.7259], ["O", 0.7874, 0.6337, 0.9597], ["Sr", 0.4599, 0.2418, 0.7331], ["O", 0.3235, 0.6747, 0.6076], ["O", 0.3955, 0.4025, 0.7103], ["Sr", 0.1762, 0.3504, 0.8622], ["Ti", 0.1836, 0.7035, 0.9501], ["Ti", 0.9258, 0.9716, 0.8942], ["O", 0.9732, 0.1169, 0.9183], ["O", 0.2004, 0.798, 0.8467], ["Ti", 0.6637, 0.9732, 0.8524], ["Ti", 0.7947, 0.6809, 0.6837], ["O", 0.3032, 0.1713, 0.6095], ["Sr", 0.0329, 0.1055, 0.7865], ["O", 0.2029, 0.7257, 0.9152], ["Ti", 0.1716, 0.679, 0.6222], ["O", 0.5745, 0.0771, 0.673], ["Sr", 0.5714, 0.7297, 0.7971], ["Sr", 0.4471, 0.7309, 0.9105], ["O", 0.9061, 0.8044, 0.9123], ["Sr", 0.019, 0.7506, 0.805], ["Ti", 0.337, 0.3985, 0.9387], ["O", 0.017, 0.199, 0.6499], ["O", 0.1828, 0.857, 0.9647], ["Ti", 0.9771, 0.3103, 0.6278], ["O", 0.0164, 0.5032, 0.6094], ["O", 0.858, 0.3248, 0.6506], ["O", 0.9302, 0.4838, 0.7884], ["O", 0.1882, 0.3481, 0.809], ["O", 0.1819, 0.3277, 0.9616], ["O", 0.8253, 0.1511, 0.9642], ["Sr", 0.0144, 0.3559, 0.9303], ["O", 0.8455, 0.1879, 0.6048], ["O", 0.6944, 0.8044, 0.753], ["Ti", 0.761, 0.9991, 0.7435], ["O", 0.4832, 0.4903, 0.9631], ["O", 0.5569, 0.4951, 0.607], ["O", 0.8417, 0.8409, 0.6587], ["O", 0.1599, 0.0131, 0.8123], ["O", 0.5157, 0.0287, 0.6096], ["O", 0.9527, 0.8143, 0.7061], ["Ti", 0.4626, 0.3997, 0.6781], ["Ti", 0.3604, 0.3892, 0.7945], ["O", 0.1861, 0.0919, 0.6602], ["O", 0.363, 0.2589, 0.9281], ["O", 0.2833, 0.4743, 0.9115], ["O", 0.614, 0.57, 0.6659], ["O", 0.1768, 0.8317, 0.6077], ["O", 0.3812, 0.5159, 0.7693], ["O", 0.5061, 0.1752, 0.9773], ["O", 0.1505, 0.3334, 0.6081], ["O", 0.8565, 0.8678, 0.8034], ["O", 0.8919, 0.6844, 0.7605], ["Sr", 0.1674, 0.0277, 0.9345], ["O", 0.6488, 0.7664, 0.8468], ["Ti", 0.1948, 0.2106, 0.6345], ["Ti", 0.8314, 0.8426, 0.8386], ["Sr", 0.6734, 0.1886, 0.7934], ["O", 0.2162, 0.8796, 0.7709], ["O", 0.5408, 0.2951, 0.6815], ["Ti", 0.7411, 0.7273, 0.9332], ["Ti", 0.856, 0.84, 0.622], ["Sr", 0.625, 0.3805, 0.9317], ["O", 0.7403, 0.4416, 0.8824], ["Sr", 0.7297, 0.4553, 0.6338], ["O", 0.6925, 0.8326, 0.6089], ["O", 0.1005, 0.0177, 0.8866], ["O", 0.2857, 0.7071, 0.7414]]}, "structure_after_r2scan": {"lattice_angstrom": [[9.567, 5.524, 0.0], [-9.567, 5.524, 0.0], [0.0, 0.0, 49.182]], "sites_fractional": [["Ga", 0.0017, 0.4978, 0.5706], ["Ga", 0.1674, 0.8363, 0.5709], ["Ga", 0.0018, 0.003, 0.5703], ["Ga", 0.1667, 0.3348, 0.5711], ["Ga", 0.3335, 0.6672, 0.5702], ["Ga", 0.3267, 0.1663, 0.5733], ["Ga", 0.5056, 0.4994, 0.5728], ["Ga", 0.6674, 0.8333, 0.5706], ["Ga", 0.4986, 0.0029, 0.5736], ["Ga", 0.6622, 0.3289, 0.5625], ["Ga", 0.8333, 0.6689, 0.5702], ["Ga", 0.836, 0.1672, 0.5676], ["N", 0.1652, 0.6669, 0.5574], ["N", 0.3333, 0.0034, 0.5585], ["N", 0.1654, 0.1684, 0.5573], ["N", 0.3371, 0.5007, 0.5585], ["N", 0.5013, 0.8365, 0.5586], ["N", 0.4947, 0.3285, 0.5573], ["N", 0.6681, 0.6681, 0.557], ["N", 0.8332, 0.9986, 0.5568], ["N", 0.6661, 0.1642, 0.5564], ["N", 0.833, 0.4995, 0.5584], ["N", 0.0011, 0.8346, 0.5574], ["N", 0.0018, 0.336, 0.5562], ["Ga", 0.167, 0.6674, 0.5179], ["Ga", 0.3336, 0.0011, 0.5188], ["Ga", 0.1666, 0.1669, 0.5181], ["Ga", 0.3339, 0.5, 0.5186], ["Ga", 0.5004, 0.8342, 0.5186], ["Ga", 0.4961, 0.3325, 0.5174], ["Ga", 0.6663, 0.6669, 0.5179], ["Ga", 0.8335, 0.9987, 0.5175], ["Ga", 0.6658, 0.1637, 0.5168], ["Ga", 0.8356, 0.5021, 0.5172], ["Ga", 0.0009, 0.8342, 0.5179], ["Ga", 0.0014, 0.3342, 0.5173], ["N", 0.0, 0.5, 0.5047], ["N", 0.1667, 0.8333, 0.5047], ["N", 0.0, 0.0, 0.5047], ["N", 0.1667, 0.3333, 0.5047], ["N", 0.3333, 0.6667, 0.5047], ["N", 0.3333, 0.1667, 0.5047], ["N", 0.5, 0.5, 0.5047], ["N", 0.6667, 0.8333, 0.5047], ["N", 0.5, 0.0, 0.5047], ["N", 0.6667, 0.3333, 0.5047], ["N", 0.8333, 0.6667, 0.5047], ["N", 0.8333, 0.1667, 0.5047], ["Ga", 0.0, 0.5, 0.4649], ["Ga", 0.1667, 0.8333, 0.4649], ["Ga", 0.0, 0.0, 0.4649], ["Ga", 0.1667, 0.3333, 0.4649], ["Ga", 0.3333, 0.6667, 0.4649], ["Ga", 0.3333, 0.1667, 0.4649], ["Ga", 0.5, 0.5, 0.4649], ["Ga", 0.6667, 0.8333, 0.4649], ["Ga", 0.5, 0.0, 0.4649], ["Ga", 0.6667, 0.3333, 0.4649], ["Ga", 0.8333, 0.6667, 0.4649], ["Ga", 0.8333, 0.1667, 0.4649], ["N", 0.1667, 0.6667, 0.4519], ["N", 0.3333, 1.0, 0.4519], ["N", 0.1667, 0.1667, 0.4519], ["N", 0.3333, 0.5, 0.4519], ["N", 0.5, 0.8333, 0.4519], ["N", 0.5, 0.3333, 0.4519], ["N", 0.6667, 0.6667, 0.4519], ["N", 0.8333, 1.0, 0.4519], ["N", 0.6667, 0.1667, 0.4519], ["N", 0.8333, 0.5, 0.4519], ["N", 0.0, 0.8333, 0.4519], ["N", 1.0, 0.3333, 0.4519], ["Ga", 0.1667, 0.6667, 0.4121], ["Ga", 0.3333, 1.0, 0.4121], ["Ga", 0.1667, 0.1667, 0.4121], ["Ga", 0.3333, 0.5, 0.4121], ["Ga", 0.5, 0.8333, 0.4121], ["Ga", 0.5, 0.3333, 0.4121], ["Ga", 0.6667, 0.6667, 0.4121], ["Ga", 0.8333, 1.0, 0.4121], ["Ga", 0.6667, 0.1667, 0.4121], ["Ga", 0.8333, 0.5, 0.4121], ["Ga", 0.0, 0.8333, 0.4121], ["Ga", 1.0, 0.3333, 0.4121], ["N", 0.0, 0.5, 0.399], ["N", 0.1667, 0.8333, 0.399], ["N", 0.0, 0.0, 0.399], ["N", 0.1667, 0.3333, 0.399], ["N", 0.3333, 0.6667, 0.399], ["N", 0.3333, 0.1667, 0.399], ["N", 0.5, 0.5, 0.399], ["N", 0.6667, 0.8333, 0.399], ["N", 0.5, 0.0, 0.399], ["N", 0.6667, 0.3333, 0.399], ["N", 0.8333, 0.6667, 0.399], ["N", 0.8333, 0.1667, 0.399], ["Ga", 0.0, 0.5, 0.3593], ["Ga", 0.1667, 0.8333, 0.3593], ["Ga", 0.0, 0.0, 0.3593], ["Ga", 0.1667, 0.3333, 0.3593], ["Ga", 0.3333, 0.6667, 0.3593], ["Ga", 0.3333, 0.1667, 0.3593], ["Ga", 0.5, 0.5, 0.3593], ["Ga", 0.6667, 0.8333, 0.3593], ["Ga", 0.5, 0.0, 0.3593], ["Ga", 0.6667, 0.3333, 0.3593], ["Ga", 0.8333, 0.6667, 0.3593], ["Ga", 0.8333, 0.1667, 0.3593], ["N", 0.1667, 0.6667, 0.3462], ["N", 0.3333, 1.0, 0.3462], ["N", 0.1667, 0.1667, 0.3462], ["N", 0.3333, 0.5, 0.3462], ["N", 0.5, 0.8333, 0.3462], ["N", 0.5, 0.3333, 0.3462], ["N", 0.6667, 0.6667, 0.3462], ["N", 0.8333, 1.0, 0.3462], ["N", 0.6667, 0.1667, 0.3462], ["N", 0.8333, 0.5, 0.3462], ["N", 0.0, 0.8333, 0.3462], ["N", 1.0, 0.3333, 0.3462], ["H", 0.3333, 1.0, 0.3255], ["H", 0.1667, 0.1667, 0.3255], ["H", 0.3333, 0.5, 0.3255], ["H", 0.5, 0.8333, 0.3255], ["H", 0.6667, 0.6667, 0.3255], ["H", 0.6667, 0.1667, 0.3255], ["H", 0.8333, 0.5, 0.3255], ["H", 0.0, 0.8333, 0.3255], ["H", 1.0, 0.3333, 0.3255], ["Ga", 0.9994, 0.4977, 0.999], ["Ga", 0.1625, 0.8349, 0.0012], ["Ga", 0.9969, 0.9948, 0.0011], ["Ga", 0.1747, 0.3334, 0.9968], ["Ga", 0.3355, 0.6726, 0.9986], ["Ga", 0.3527, 0.1703, 0.0014], ["Ga", 0.4984, 0.5047, 0.0003], ["Ga", 0.6677, 0.8321, 0.0011], ["Ga", 0.5025, 0.0176, 0.0008], ["Ga", 0.6522, 0.3188, 0.0025], ["Ga", 0.8217, 0.6571, 0.9969], ["Ga", 0.837, 0.1642, 0.0013], ["N", 0.1653, 0.6672, 0.0126], ["N", 0.3299, 0.9964, 0.0146], ["N", 0.174, 0.1641, 0.0109], ["N", 0.3309, 0.5045, 0.0125], ["N", 0.502, 0.8428, 0.0112], ["N", 0.5008, 0.3423, 0.0152], ["N", 0.6654, 0.6661, 0.0138], ["N", 0.8342, 0.9985, 0.0146], ["N", 0.6747, 0.167, 0.015], ["N", 0.8273, 0.4918, 0.011], ["N", 0.9907, 0.8239, 0.0125], ["N", 0.0061, 0.3331, 0.0115], ["Ga", 0.1669, 0.6666, 0.0523], ["Ga", 0.3326, 0.9992, 0.0537], ["Ga", 0.168, 0.167, 0.0518], ["Ga", 0.3325, 0.5005, 0.0521], ["Ga", 0.5001, 0.8345, 0.052], ["Ga", 0.4999, 0.3352, 0.054], ["Ga", 0.667, 0.6663, 0.0528], ["Ga", 0.8331, 0.9996, 0.0534], ["Ga", 0.668, 0.1664, 0.0539], ["Ga", 0.833, 0.4998, 0.0518], ["Ga", 0.9977, 0.8312, 0.0523], ["Ga", 0.0017, 0.3338, 0.0519], ["N", 0.0, 0.5, 0.0658], ["N", 0.1667, 0.8333, 0.0658], ["N", 0.0, 0.0, 0.0658], ["N", 0.1667, 0.3333, 0.0658], ["N", 0.3333, 0.6667, 0.0658], ["N", 0.3333, 0.1667, 0.0658], ["N", 0.5, 0.5, 0.0658], ["N", 0.6667, 0.8333, 0.0658], ["N", 0.5, 0.0, 0.0658], ["N", 0.6667, 0.3333, 0.0658], ["N", 0.8333, 0.6667, 0.0658], ["N", 0.8333, 0.1667, 0.0658], ["Ga", 0.0, 0.5, 0.1056], ["Ga", 0.1667, 0.8333, 0.1056], ["Ga", 0.0, 0.0, 0.1056], ["Ga", 0.1667, 0.3333, 0.1056], ["Ga", 0.3333, 0.6667, 0.1056], ["Ga", 0.3333, 0.1667, 0.1056], ["Ga", 0.5, 0.5, 0.1056], ["Ga", 0.6667, 0.8333, 0.1056], ["Ga", 0.5, 0.0, 0.1056], ["Ga", 0.6667, 0.3333, 0.1056], ["Ga", 0.8333, 0.6667, 0.1056], ["Ga", 0.8333, 0.1667, 0.1056], ["N", 0.1667, 0.6667, 0.1186], ["N", 0.3333, 1.0, 0.1186], ["N", 0.1667, 0.1667, 0.1186], ["N", 0.3333, 0.5, 0.1186], ["N", 0.5, 0.8333, 0.1186], ["N", 0.5, 0.3333, 0.1186], ["N", 0.6667, 0.6667, 0.1186], ["N", 0.8333, 1.0, 0.1186], ["N", 0.6667, 0.1667, 0.1186], ["N", 0.8333, 0.5, 0.1186], ["N", 0.0, 0.8333, 0.1186], ["N", 1.0, 0.3333, 0.1186], ["Ga", 0.1667, 0.6667, 0.1584], ["Ga", 0.3333, 1.0, 0.1584], ["Ga", 0.1667, 0.1667, 0.1584], ["Ga", 0.3333, 0.5, 0.1584], ["Ga", 0.5, 0.8333, 0.1584], ["Ga", 0.5, 0.3333, 0.1584], ["Ga", 0.6667, 0.6667, 0.1584], ["Ga", 0.8333, 1.0, 0.1584], ["Ga", 0.6667, 0.1667, 0.1584], ["Ga", 0.8333, 0.5, 0.1584], ["Ga", 0.0, 0.8333, 0.1584], ["Ga", 1.0, 0.3333, 0.1584], ["N", 0.0, 0.5, 0.1714], ["N", 0.1667, 0.8333, 0.1714], ["N", 0.0, 0.0, 0.1714], ["N", 0.1667, 0.3333, 0.1714], ["N", 0.3333, 0.6667, 0.1714], ["N", 0.3333, 0.1667, 0.1714], ["N", 0.5, 0.5, 0.1714], ["N", 0.6667, 0.8333, 0.1714], ["N", 0.5, 0.0, 0.1714], ["N", 0.6667, 0.3333, 0.1714], ["N", 0.8333, 0.6667, 0.1714], ["N", 0.8333, 0.1667, 0.1714], ["Ga", 0.0, 0.5, 0.2112], ["Ga", 0.1667, 0.8333, 0.2112], ["Ga", 0.0, 0.0, 0.2112], ["Ga", 0.1667, 0.3333, 0.2112], ["Ga", 0.3333, 0.6667, 0.2112], ["Ga", 0.3333, 0.1667, 0.2112], ["Ga", 0.5, 0.5, 0.2112], ["Ga", 0.6667, 0.8333, 0.2112], ["Ga", 0.5, 0.0, 0.2112], ["Ga", 0.6667, 0.3333, 0.2112], ["Ga", 0.8333, 0.6667, 0.2112], ["Ga", 0.8333, 0.1667, 0.2112], ["N", 0.1667, 0.6667, 0.2242], ["N", 0.3333, 1.0, 0.2242], ["N", 0.1667, 0.1667, 0.2242], ["N", 0.3333, 0.5, 0.2242], ["N", 0.5, 0.8333, 0.2242], ["N", 0.5, 0.3333, 0.2242], ["N", 0.6667, 0.6667, 0.2242], ["N", 0.8333, 1.0, 0.2242], ["N", 0.6667, 0.1667, 0.2242], ["N", 0.8333, 0.5, 0.2242], ["N", 0.0, 0.8333, 0.2242], ["N", 1.0, 0.3333, 0.2242], ["H", 0.3333, 1.0, 0.245], ["H", 0.1667, 0.1667, 0.245], ["H", 0.3333, 0.5, 0.245], ["H", 0.5, 0.8333, 0.245], ["H", 0.6667, 0.6667, 0.245], ["H", 0.6667, 0.1667, 0.245], ["H", 0.8333, 0.5, 0.245], ["H", 0.0, 0.8333, 0.245], ["H", 1.0, 0.3333, 0.245], ["Ti", 0.7763, 0.2794, 0.8829], ["Sr", 0.2315, 0.0446, 0.8549], ["O", 0.2912, 0.1769, 0.7764], ["O", 0.5004, 0.7767, 0.6823], ["O", 0.7396, 0.0302, 0.7076], ["O", 0.9658, 0.3922, 0.8799], ["Ti", 0.2745, 0.0019, 0.79], ["O", 0.9652, 0.9795, 0.9644], ["O", 0.6821, 0.8225, 0.9639], ["O", 0.4721, 0.4493, 0.8133], ["O", 0.911, 0.9624, 0.7406], ["O", 0.699, 0.1169, 0.8603], ["Ti", 0.3307, 0.8125, 0.8342], ["Sr", 0.5368, 0.4589, 0.8625], ["Ti", 0.8253, 0.9955, 0.9469], ["O", 0.5991, 0.9312, 0.8181], ["O", 0.3086, 0.6789, 0.8109], ["O", 0.8378, 0.6611, 0.8475], ["Sr", 0.9779, 0.6425, 0.8832], ["Sr", 0.0918, 0.6784, 0.7025], ["O", 0.0207, 0.5205, 0.9615], ["Sr", 0.6807, 0.0263, 0.6383], ["O", 0.5314, 0.8902, 0.7399], ["Ti", 0.3466, 0.8589, 0.747], ["O", 0.7576, 0.239, 0.9179], ["O", 0.3006, 0.2756, 0.8604], ["Sr", 0.3532, 0.0315, 0.6439], ["Ti", 0.5304, 0.9277, 0.6997], ["Sr", 0.7526, 0.2925, 0.6948], ["O", 0.8475, 0.6821, 0.608], ["Ti", 0.8319, 0.4601, 0.7545], ["O", 0.8458, 0.5515, 0.6757], ["Sr", 0.1433, 0.5043, 0.7759], ["O", 0.3427, 0.9221, 0.7132], ["O", 0.4476, 0.8404, 0.8654], ["O", 0.6654, 0.3132, 0.7447], ["O", 0.9481, 0.4635, 0.7289], ["O", 0.4348, 0.039, 0.7669], ["O", 0.8343, 0.9486, 0.861], ["Ti", 0.8228, 0.7565, 0.7387], ["O", 0.6869, 0.622, 0.7161], ["O", 0.7923, 0.0885, 0.77], ["O", 0.711, 0.8677, 0.9165], ["O", 0.9906, 0.9914, 0.6081], ["Sr", 0.4703, 0.6267, 0.6367], ["O", 0.3747, 0.9934, 0.8205], ["O", 0.1866, 0.6918, 0.6569], ["O", 0.5482, 0.5624, 0.9154], ["O", 0.3301, 0.6974, 0.9611], ["O", 0.3145, 0.3789, 0.6507], ["Sr", 0.9791, 0.0308, 0.6896], ["Sr", 0.4531, 0.6068, 0.7245], ["O", 0.7702, 0.6149, 0.9608], ["Sr", 0.4228, 0.1956, 0.7332], ["O", 0.3188, 0.6692, 0.6076], ["O", 0.3933, 0.3676, 0.7083], ["Sr", 0.1684, 0.3781, 0.8566], ["Ti", 0.1686, 0.6929, 0.95], ["Ti", 0.8906, 0.9191, 0.8953], ["O", 0.9558, 0.0789, 0.9174], ["O", 0.1609, 0.7566, 0.8469], ["Ti", 0.6325, 0.9317, 0.8523], ["Ti", 0.7815, 0.6641, 0.6833], ["O", 0.2953, 0.1713, 0.6097], ["Sr", 0.9906, 0.0642, 0.7889], ["O", 0.1814, 0.7012, 0.9149], ["Ti", 0.1647, 0.6698, 0.6223], ["O", 0.5559, 0.0546, 0.675], ["Sr", 0.5363, 0.691, 0.7968], ["Sr", 0.4229, 0.7186, 0.9097], ["O", 0.8372, 0.7371, 0.9107], ["Sr", 0.9801, 0.7047, 0.8052], ["Ti", 0.3549, 0.4105, 0.9354], ["O", 0.0058, 0.1907, 0.6501], ["O", 0.1713, 0.8518, 0.9635], ["Ti", 0.9664, 0.3016, 0.6276], ["O", 0.0095, 0.4958, 0.609], ["O", 0.8354, 0.3041, 0.649], ["O", 0.8907, 0.4372, 0.7871], ["O", 0.1525, 0.3148, 0.8058], ["O", 0.192, 0.3238, 0.9598], ["O", 0.824, 0.1392, 0.964], ["Sr", 0.0148, 0.3389, 0.9285], ["O", 0.8399, 0.1762, 0.6043], ["O", 0.6704, 0.7724, 0.753], ["Ti", 0.737, 0.966, 0.7434], ["O", 0.4852, 0.4982, 0.9638], ["O", 0.5454, 0.4969, 0.6077], ["O", 0.8299, 0.8266, 0.6586], ["O", 0.1193, 0.9655, 0.8106], ["O", 0.5143, 0.0338, 0.6095], ["O", 0.9373, 0.7933, 0.7062], ["Ti", 0.4461, 0.3762, 0.6741], ["Ti", 0.3237, 0.35, 0.7925], ["O", 0.1866, 0.0998, 0.6616], ["O", 0.3714, 0.2631, 0.9265], ["O", 0.2681, 0.4645, 0.91], ["O", 0.5994, 0.5522, 0.6659], ["O", 0.1723, 0.8259, 0.6084], ["O", 0.3527, 0.4795, 0.7672], ["O", 0.5078, 0.1758, 0.9765], ["O", 0.1377, 0.3242, 0.6076], ["O", 0.8143, 0.8178, 0.8048], ["O", 0.8643, 0.6473, 0.7597], ["Sr", 0.1624, 0.0446, 0.9344], ["O", 0.6015, 0.7176, 0.8476], ["Ti", 0.1852, 0.2104, 0.6347], ["Ti", 0.7842, 0.7834, 0.8397], ["Sr", 0.6459, 0.1526, 0.794], ["O", 0.189, 0.8349, 0.771], ["O", 0.5256, 0.274, 0.667], ["Ti", 0.6943, 0.6891, 0.9355], ["Ti", 0.8475, 0.8337, 0.622], ["Sr", 0.6209, 0.3474, 0.9327], ["O", 0.6966, 0.3884, 0.8831], ["Sr", 0.7096, 0.4421, 0.633], ["O", 0.6875, 0.8323, 0.6089], ["O", 0.0605, 0.9369, 0.8904], ["O", 0.2635, 0.6726, 0.7396]]}, "definitions": "The barrier for holes is the channel's valence edge less the insulator's, and that for electrons is the insulator's conduction edge less the channel's. By our own rule, the glass's valence edge passes over one filled level for every 20 anions, which in oxides usually puts it 0.2 to 0.7 eV under the highest, and with nitrogen can put it further. Its conduction edge passes over up to as many empty levels that are spread over fewer than ten atoms.", "run_times": ["r²SCAN and HSE06 on the channel's crystal (4 atoms): 11 s on 16 vCPUs (Intel Xeon).", "melt, quench and vibrations of the glass with PET-MAD, 6 runs (105 atoms): 3,037 to 3,179 s each on 4 vCPUs (AMD EPYC).", "r²SCAN relaxation of the glass in the DFT code, 6 runs (105 atoms): 158 to 1,038 s each on 16 vCPUs (AMD EPYC, Intel Xeon).", "levels of the glass in the DFT code, once with HSE06 and twice with dielectric-dependent PBE0, 6 runs (105 atoms): 430 to 1,844 s each on 16 vCPUs (AMD EPYC, Intel Xeon).", "melt and quench of the insulator on the channel with PET-MAD, 10 runs (287 atoms): 1,172 to 1,411 s each on 16 vCPUs (AMD EPYC).", "r²SCAN relaxation of the stack in the DFT code, 10 runs (377 atoms): 558 to 1,565 s each on 16 vCPUs (Intel Xeon)."]}